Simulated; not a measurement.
{"formula": "YTi4Co5", "space_group": "P4/mmm", "property": "optical response and colour of a metal", "method": {"name": "r²SCAN", "program": "dft", "known_error": "In our tests on 21 metals, its reflectance near 633 nm missed the measured one by 4 percentage points in the median, but by 19 to 28 in copper, TiN and AuAl₂, and in an earlier test by 38 in VN."}, "notes": ["The spectrum is that of independent particles, without local fields or spin–orbit coupling. The free electrons' damping isn't calculated, but taken as 0.1 eV. The transitions between bands are smeared by 0.1 eV, and their lifetimes, which would smooth peaks and dips, are left out.", "A reflectance is a flat surface's at normal incidence, and the colour is that of its mirror reflection in daylight. They and ε are means over polarisations. The film is free-standing and has that mean ε, and the sunlight is AM1.5G. The sphere is far smaller than the wavelength, and a value for a range is a mean over photon energy.", "These are the figures of the magnetic order that is given, and can change much with that order. The plasma energy and colour can be far off if the moments are false.", "The lowest plasmon is taken as the first energy at which ε₁ rises through zero with an ε₂ under 2, or under 5 if that zero is sharp. The strongest peak of energy loss can lie far higher. Over 8 eV ε₁ often grazes zero, so the plasmon can be many eV wide, and another zero could have counted. Its energy hasn't been tested against measurement.", "The remaining notes are on the crystal's structure and ground state.", "r²SCAN puts the magnetic metals Cr, Fe and Co too low in energy beside many of their compounds, so one that has been made can seem unstable, most of all where that element is among its competing phases.", "r²SCAN can give a metal moments that are too large, or that the real one lacks, and can choose the wrong order."], "caution": "The crystal's structure or ground state is in some doubt; see the notes after the results.", "values": {"unscreened_plasma_energy_of_free_electrons_eV": 3.65, "least_unscreened_plasma_energy_over_polarisations_eV": 2.8, "polarisation_of_plasmon_and_onset": "across c", "lowest_plasmon_eV": 14.97, "interband_onset_eV": null, "reflectance_percent": {"450 nm": 54, "550 nm": 49, "633 nm": 50, "650 nm": 50}, "permittivity_at_633_nm": {"ε1": 12, "ε2": 21}, "interband_ε2": {"0.5 eV": 52, "0.75 eV": 23, "1 eV": 13, "1.25 eV": 14, "1.5 eV": 17, "2 eV": 21, "3 eV": 24, "5 eV": 9.1}, "colour_CIELAB": {"L*": 76, "a*": 2, "b*": -4, "C*": 4}, "sunlight_absorbed_by_an_opaque_piece_percent": 48, "daylight_through_a_10_nm_film_percent": 20, "width_of_hyperbolic_range_eV": 0.0, "absorption_of_a_small_sphere_in_water_um2_per_um3": {"400 to 700 nm": 8.8, "700 to 1350 nm": 5.6}, "mean_interband_ε2_from_800_to_2500_nm": 20}, "structure": {"cell": {"a": 3.045, "c": 15.517}, "sites": [["Y", "1a", 0, 0, 0], ["Ti", "2g", 0, 0, 0.2125], ["Ti", "2g", 0, 0, 0.4046], ["Co", "1d", 0.5, 0.5, 0.5], ["Co", "2h", 0.5, 0.5, 0.1283], ["Co", "2h", 0.5, 0.5, 0.3112]], "relaxed_in": "r²SCAN", "starting_structure": "a calculated one from the Alexandria database"}, "ground_state": {"method": "r²SCAN", "program": "dft", "energy_above_hull_meV_per_atom": 32, "magnetic_order": "ferromagnetic", "kind_of_order_is_decided_in_this_method": false}, "notes_on_the_results": {"notes": ["The free electrons' plasma energy is 3.65 eV (4.0 across c and 2.8 along c). The plasmon is given for light polarised across c, where the crystal conducts best. That polarisation's ε₁ first rises through zero at 1.02 eV, but with an ε₂ of 13 that is too damped to count as a plasmon. The lowest zero that is sharp, or has little loss, is the plasmon at 14.97 eV.", "Up to 8 eV, the mean ε₂ of the transitions between bands has a local peak of 26 at 2.8 eV. For light polarised across c, the ε₂ of the transitions between bands is already over 1 at 0.3 eV, the lowest energy that is looked at, so no onset is given. A clear window, in which it stays under 1 just above the plasmon, is looked for only where the plasmon lies under 5 eV.", "Between 0.5 and 5 eV, a small sphere of it in water absorbs with its most prominent peak at 1.00 eV, where its cross-section for each volume is 7.5 μm² per μm³ and ε is −0.98 + 13i. By 5 eV that cross-section has risen further, to 59. The sphere's plasmon needs ε₁ near −3.5 and a small ε₂.", "The remaining notes are on the crystal's structure and ground state.", "The magnetic order is undecided, since the lowest states are too close to rank with confidence."]}, "run_times": {"this_property": ["r²SCAN single point with independent-particle optics (10 atoms, 676 k-points, 338-point k-mesh for the optics, 173 bands, k·p interpolation between the k-points, spin-polarised): 69 s on 16 vCPUs (AMD EPYC)."]}}